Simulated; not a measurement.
{"title": "The resistivity that dilute Cl adds to YSi", "method": "Plane-wave PAW DFT in our DFT code, at 570 eV with a Fermi–Dirac smearing of 0.1 eV. In a small cell of 64 sites, r²SCAN relaxed each defect from one or more shaken starts with no symmetry, and the lowest end was searched for lower electronic and magnetic states in each functional but LAK, which is run without spin, and only where r²SCAN finds no moment. A moment that gains under 0.01 eV is dropped. That form, and up to two within 0.2 eV of it, were then relaxed with their symmetry held in a large cell of 192 sites at the crystal's own lattice, which chose between them. The resistivity is that of a lone defect in the infinite metal, to all orders in the large cell's self-consistent potential (on 3×3×3 k-points), and is averaged over its equivalent sites and orientations. One at.% is one defect for each 100 of the crystal's atoms. At the Y site, a separate search in that small cell began with the guest in holes beside the empty site, or in the place of an unlike neighbour that had moved onto it. A few of its lowest new ends were further starts, and were ranked in the large cell too. One is taken if it's lower by about 0.02 eV or more. PBEsol, RPBE and LAK take the same structure, scaled to their own volume of the crystal. It's the cold, dilute limit, with no phonons, clusters or Kondo effect, and with no spin–orbit coupling unless that is named.", "our tests": "In our r²SCAN tests on about ten symmetric defects in six good metals, a denser mesh or a smearing of 0.04 eV changed the resistivity by at most 2%, and a cell of half the size by at most 4% (or 5% for one very weak scatterer). On 28 impurities' places, about twice as many fresh starts of the same kinds found nothing lower by more than about 0.01 eV, but other kinds of start often did. The functionals' spread is no bound on the error. Every guest between the sites also had a separate search, which began with it in a host atom's place. That found a lower form for about one in twelve, all in compounds, and their records give that form or tell of it. About half of all the guests between the sites also had a wider search in VASP, which led to a form lower than ours for about 4% of them, so some of the rest probably have one too. Where H, B, C, N, O, F, P, S, Cl or Ar stands for a host atom, it was also searched from farther off that site. That found a lower form or pair at about one site in five, as their records say. Other guests had that search only in a few roomy hosts. About 600 of the searched sites also had a wider search in VASP, which led to a still lower form or pair at about 4% of them, so some of the rest probably have one too.", "lab check": "This method passed its lab check on elemental metals. The main method differed from the measured residual resistivities of 67 solutes and vacancies, in 12 elemental metals, by 30% on average, where our limit for passing is 35%. The 6 vacancies were off by a factor of 1.6 on average (5 too high), and the 12 solutes in cobalt by a factor of 1.6 on average (11 too low). The worst was a magnetic solute, too low by a factor of 4.9 in r²SCAN, but within a quarter in three other functionals. The main method differed from 6 less certain values, among them Ru's only two, by a factor of 2.3 on average. We found no measurement for Rh, Ir or a compound.", "host": {"formula": "YSi", "structure": "CrB type", "space group": "Cmcm (63)", "a, b and c in r²SCAN, Å": [4.283, 10.565, 3.842]}, "defects": [{"defect": "Cl between the sites", "the added resistivity in the dilute limit, in µΩ·cm per at.%, as a mean over directions": {"r²SCAN": 37.2, "PBEsol": 36.3, "RPBE": 36.7, "LAK": 36.4}, "the methods' range, as % of their mean": 2, "that resistivity along each axis, in r²SCAN": {"a": 60.9, "b": 40.9, "c": 9.65}, "that resistivity from the small cell, in r²SCAN": {"relaxed": 37.2}, "the relaxed defect, in r²SCAN": {"nearest atoms' distances from it, Å (and those of their sites in the perfect crystal)": ["2 Y at 2.52 (2.33)", "2 Y at 2.52 (2.37)", "2 Si at 2.73 (2.51)", "2 Si at 3.12 (2.98)"], "largest move of a host atom, Å": 0.23, "swelling of the crystal at a fixed number of sites, Å³, from the stress": 23.2, "Bader charge, e": -0.98, "host atoms' median Bader charges, e": {"Y": 1.51, "Si": -1.51}}, "search": {"starts": 4, "of which ended in this form": 3, "next lowest ends, in r²SCAN": [{"eV higher, in the small cell": 3.4, "nearest atoms": {"Si": 2, "Y": 4}, "shortest distance, Å": 2.26}]}}, {"defect": "Cl bound to a vacancy on the Y site", "the added resistivity in the dilute limit, in µΩ·cm per at.%, as a mean over directions": {"r²SCAN": 89.9, "PBEsol": 83.9, "RPBE": 86.3, "LAK": 90.3}, "the methods' range, as % of their mean": 7, "that resistivity along each axis, in r²SCAN": {"a": 162.0, "b": 87.7, "c": 20.2}, "that resistivity from the small cell, in r²SCAN": {"relaxed": 88.9, "with the host's atoms left on their sites": 88.5}, "the relaxed defect, in r²SCAN": {"nearest atoms' distances from it, Å (and those of their sites in the perfect crystal)": ["2 Y at 2.72 (2.78)", "1 Y at 2.78 (2.84)", "1 Si at 2.83 (2.51)", "2 Si at 2.94 (2.70)"], "largest move of a host atom, Å": 0.31, "distance from the site's middle, Å": 1.33, "swelling of the crystal at a fixed number of sites, Å³, from the stress": 7.8, "Bader charge, e": -0.83, "host atoms' median Bader charges, e": {"Y": 1.51, "Si": -1.51}}, "search": {"starts": 3, "of which ended in this form": 1, "next lowest ends, in r²SCAN": [{"eV higher, in the large cell": 0.1, "nearest atoms": {"Si": 1, "Y": 4}, "shortest distance, Å": 2.44}]}}, {"defect": "Cl bound to a vacancy on the Si site", "the added resistivity in the dilute limit, in µΩ·cm per at.%, as a mean over directions": {"r²SCAN": 39.1, "PBEsol": 36.9, "RPBE": 36.8, "LAK": 39.5}, "the methods' range, as % of their mean": 7, "that resistivity along each axis, in r²SCAN": {"a": 61.2, "b": 44.6, "c": 11.6}, "that resistivity from the small cell, in r²SCAN": {"relaxed": 38.2, "with the host's atoms left on their sites": 34.5}, "the relaxed defect, in r²SCAN": {"nearest atoms' distances from it, Å (and those of their sites in the perfect crystal)": ["1 Y at 2.52 (2.20)", "4 Y at 2.83 (2.88)"], "largest move of a host atom, Å": 0.31, "distance from the site's middle, Å": 0.8, "swelling of the crystal at a fixed number of sites, Å³, from the stress": 8.2, "Bader charge, e": -1.01, "host atoms' median Bader charges, e": {"Y": 1.51, "Si": -1.51}}, "search": {"starts": 2, "of which ended in this form": 2}}], "where it sits": {"about": "Each place's energy over the lowest one's, in eV, with any host atom that it replaces returned to the crystal. Vibrations are left out, and this doesn't say how much dissolves. The energies depend on the host's chemical potentials, and are given at the two outer bounds, where one of its own point defects costs nothing. A compound that forms a second phase first can stop an eV or more short of either. A functional is left out if those defects lack it, or if in it they would form by themselves. A place that is lowest at both bounds is lowest at any composition, and otherwise these don't settle it.", "at the bound that is rich in Y": {"between the sites": {"r²SCAN": 2.9, "PBEsol": 2.85, "RPBE": 2.73}, "bound to a vacancy on the Y site": {"r²SCAN": 5.72, "PBEsol": 6.07, "RPBE": 5.25}, "bound to a vacancy on the Si site": {"r²SCAN": 0.0, "PBEsol": 0.0, "RPBE": 0.0}}, "at the bound that is rich in Si": {"between the sites": {"r²SCAN": 0.68, "PBEsol": 0.37, "RPBE": 0.71}, "bound to a vacancy on the Y site": {"r²SCAN": 0.0, "PBEsol": 0.0, "RPBE": 0.0}, "bound to a vacancy on the Si site": {"r²SCAN": 1.27, "PBEsol": 1.11, "RPBE": 1.19}}, "halfway between those": {"between the sites": {"r²SCAN": 1.15, "PBEsol": 1.05, "RPBE": 1.12}, "bound to a vacancy on the Y site": {"r²SCAN": 2.22, "PBEsol": 2.48, "RPBE": 2.03}, "bound to a vacancy on the Si site": {"r²SCAN": 0.0, "PBEsol": 0.0, "RPBE": 0.0}}}, "series": ["The resistivity of Cl between the sites in conductors for wiring", "The resistivity of foreign atoms between the sites of YSi", "The resistivity of Cl in place of an atom in conductors for wiring", "The resistivity of foreign atoms on the Y site of YSi", "The resistivity of foreign atoms on the Si site of YSi"], "structures, in r²SCAN": {"crystal": {"primitive vectors, Å": [[0.0, 0.0, -3.8424], [-4.2829, 0.0, 0.0], [-2.1414, 5.2823, 0.0]], "atoms, Å": ["Y -2.1414 3.7982 -2.8818", "Y -4.2829 1.4841 -0.9606", "Si -2.1414 0.797 -2.8818", "Si -4.2829 4.4853 -0.9606"], "supercell, in primitive vectors": [[0, -4, 0], [3, 1, 2], [-3, 1, 2]]}, "Cl between the sites": {"place in the crystal, Å": [-2.141, 2.411, -0.961], "nearest atoms, from there": ["Cl 0 0 0", "Y 0 1.511 -2.013", "Y 0 1.511 2.013", "Y 2.329 -0.969 0", "Y -2.329 -0.969 0", "Si 0 -1.797 -2.061", "Si 0 -1.797 2.061", "Si 2.221 2.191 0", "Si -2.221 2.191 0", "Si 0 -3.28 0", "Y 0 4.372 0", "Y 2.137 -0.931 -3.838", "Y -2.137 -0.931 -3.838", "Y 2.137 -0.931 3.838", "Y -2.137 -0.931 3.838", "Si 2.16 3.72 1.939", "Si -2.16 3.72 1.939", "Si 2.16 3.72 -1.939", "Si -2.16 3.72 -1.939", "Y 2.156 -3.91 1.925", "Y -2.156 -3.91 1.925", "Y 2.156 -3.91 -1.925", "Y -2.156 -3.91 -1.925"]}, "Cl bound to a vacancy on the Y site": {"place of the site that lost its atom, Å": [-2.141, 3.798, -2.882], "nearest atoms, from there": ["Cl 0 -0.744 -1.106", "Si 2.132 0.713 1.882", "Si -2.132 0.713 1.882", "Si 2.183 2.276 -0.018", "Si -2.183 2.276 -0.018", "Si 2.309 0.856 -1.975", "Si -2.309 0.856 -1.975", "Si 0 -3.283 0.134", "Y 0 2.897 1.867", "Y 0 2.935 -1.896", "Y 2.11 -2.277 -1.882", "Y -2.11 -2.277 -1.882", "Y 2.114 -2.317 1.92", "Y -2.114 -2.317 1.92", "Y 0 0.05 -3.774", "Y 0 -0.005 3.828", "Y -4.341 0.021 -0.011", "Y 4.341 0.021 -0.011", "Si 0 -3.027 3.826", "Si 0 -3.055 -3.858", "Si 2.15 2.275 3.818", "Si -2.15 2.275 3.818", "Si 0 -4.622 -1.918", "Si 2.166 2.344 -3.861", "Si -2.166 2.344 -3.861", "Si 0 -4.753 1.988"]}, "Cl bound to a vacancy on the Si site": {"place in the crystal, Å": [-2.141, 0.797, -2.882], "nearest atoms, from there": ["Cl 0 0.797 0", "Si 0 -1.693 2.006", "Si 0 -1.693 -2.006", "Y 2.071 0.68 -1.927", "Y -2.071 0.68 -1.927", "Y 2.071 0.68 1.927", "Y -2.071 0.68 1.927", "Y 2.104 -2.324 0", "Y -2.104 -2.324 0", "Y 0 3.313 0", "Si 0 -0.047 -3.871", "Si 0 -0.047 3.871", "Si -4.199 0.003 0", "Si 4.199 0.003 0", "Si 2.133 3.707 -1.93", "Si -2.133 3.707 -1.93", "Si 2.133 3.707 1.93", "Si -2.133 3.707 1.93", "Y 0 3.011 -3.87", "Y 0 3.011 3.87", "Si -4.253 -1.599 1.923", "Si 4.253 -1.599 1.923", "Si -4.253 -1.599 -1.923", "Si 4.253 -1.599 -1.923"]}}, "run_times": ["r²SCAN relaxation of the perfect crystal in our DFT code (4 atoms): 26 s on 8 vCPUs (AMD EPYC).", "r²SCAN relaxations from several starts, without symmetry, in our DFT code, 4 runs (64 to 65 atoms): 356 to 1,096 s each on 16 vCPUs (AMD EPYC, AMD EPYC 9R45, Intel Xeon).", "r²SCAN search for lower electronic states in our DFT code, 3 runs (64 to 65 atoms): 459 to 870 s each on 16 vCPUs (AMD EPYC, Intel Xeon).", "PBEsol stresses of the perfect crystal, for its volume, in our DFT code (4 atoms): 21 s on 8 vCPUs (AMD EPYC).", "PBEsol search for lower electronic states in our DFT code, 3 runs (64 to 65 atoms): 169 to 606 s each on 16 vCPUs (AMD EPYC, Intel Xeon).", "RPBE stresses of the perfect crystal, for its volume, in our DFT code (4 atoms): 39 s on 8 vCPUs (AMD EPYC).", "RPBE search for lower electronic states in our DFT code, 3 runs (64 to 65 atoms): 226 to 373 s each on 16 vCPUs (AMD EPYC, Intel Xeon, Intel Xeon 6975P-C).", "r²SCAN relaxation in our DFT code, 4 runs (192 to 193 atoms): 362 to 978 s each on 16 vCPUs (AMD EPYC, Intel Xeon 6975P-C, Intel Xeon Platinum 8488C).", "r²SCAN residual resistivity in our DFT code, 8 runs (64 to 193 atoms): 83 to 973 s each on 16 vCPUs (AMD EPYC, AMD EPYC 9755, AMD EPYC 9R45, Intel Xeon).", "PBEsol residual resistivity in our DFT code (193 atoms): 630 s on 16 vCPUs (Intel Xeon 6975P-C).", "RPBE residual resistivity in our DFT code, in which at least one calculation stopped for want of memory, 3 runs: 218 to 861 s each on 16 vCPUs (AMD EPYC, Intel Xeon).", "RPBE residual resistivity in our DFT code, 2 runs (192 to 193 atoms): 193 to 402 s each on 32 vCPUs (AMD EPYC, AMD EPYC 9755).", "LAK stresses of the perfect crystal, for its volume, in our DFT code (4 atoms): 49 s on 8 vCPUs (AMD EPYC).", "LAK residual resistivity in our DFT code, 2 runs (192 to 193 atoms): 654 to 786 s each on 16 vCPUs (Intel Xeon 6975P-C).", "r²SCAN single point on the perfect supercell in our DFT code, 2 runs (64 to 192 atoms): 27 to 52 s each on 16 vCPUs (AMD EPYC).", "PBEsol single point on the perfect supercell in our DFT code (192 atoms): 72 s on 16 vCPUs (Intel Xeon 6975P-C).", "RPBE single point on the perfect supercell in our DFT code (192 atoms): 80 s on 16 vCPUs (Intel Xeon Platinum 8488C).", "r²SCAN stresses of the perfect crystal, for its volume, in our DFT code (4 atoms): 66 s on 8 vCPUs (AMD EPYC).", "PBEsol residual resistivity in our DFT code, in which at least one calculation stopped for want of memory, 2 runs: 476 to 745 s each on 16 vCPUs (Intel Xeon).", "PBEsol residual resistivity in our DFT code (192 atoms): 22 s on one H100.", "RPBE residual resistivity in our DFT code (192 atoms): 28 s on one H100.", "LAK residual resistivity in our DFT code, in which at least one calculation stopped for want of memory: 78 s on 16 vCPUs (AMD EPYC).", "LAK residual resistivity in our DFT code (192 atoms): 29 s on one H100.", "PBEsol residual resistivity in our DFT code (192 atoms): 415 s on 32 vCPUs (AMD EPYC 9755)."]}